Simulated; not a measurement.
{"fragment": "cyclo[CH2CH2CH2CH2CH]", "formula": "C5H9", "face": "Cu(111)", "about": "Part of a network of reactions for the thermal atomic layer deposition of Cu on itself. The slab was cut from the crystal at rev-vdW-DF2's lattice (a = 3.608 Å), and is 6.2 Å thick, with its lowest 50% of atoms held. In rev-vdW-DF2's tests of this slab with Cl, CO and an adatom, a finer k-mesh than the energies' moved an energy of adsorption by up to 0.02 eV (1.4%), a wider cell (where the site was the same) by 0.03 eV (2.2%), and more held layers by 0.04 eV (3.0%), where the percentages are of those energies' mean size.", "method": "Plane-wave PAW DFT. rev-vdW-DF2 made the structures and vibrations, from starts that learned potentials proposed, and r²SCAN+rVV10, optB88-vdW and RPBE are single points on those structures. optB88-vdW is close kin to rev-vdW-DF2, so their agreement shows little, and RPBE has no dispersion, so it binds large fragments too weakly. A star marks what is adsorbed. Each fragment is alone in its cell on a clean face, where a film that grows is crowded and rough. Energies are electronic, with no zero-point energy unless they say so. The slab is Cu64, with its lowest 32 atoms held, in a cell of 0.90 nm² by 25 Å, with a dipole correction. Its k-mesh is 2×2 shifted for structures and 4×4 shifted for energies, which are extrapolated from a Gaussian smearing of 0.2 eV. Each energy had a search for lower electronic states. rev-vdW-DF2's also tested for a magnet, and the other methods have spin only where it found one. Free molecules and solids were relaxed in rev-vdW-DF2 too, in cells and meshes of their own, and each method has one cutoff for them and the slab. Atoms count as bonded within 1.22 times the sum of their covalent radii plus 0.1 Å, and hollows of different stacking aren't told apart. Wavenumbers are with the slab held still, so by the reduced mass the stretch of a bond to one of its atoms is too low, by up to about half where that atom is much the lighter.", "search": "The learned potential PET-MAD relaxed 112 starts, which were made by docking it at random sites. It then tried 96 changes to the lowest. Another learned potential relaxed 144 more starts. DFT relaxed 5 of the proposed structures.", "known_errors": ["Against 9 binding energies of H, O and small molecules on Ru, Rh and Ir, derived from measurements, the mean absolute error was 0.33 eV (29% of the mean size) in rev-vdW-DF2, 0.49 (43%) in r²SCAN+rVV10, 0.33 (29%) in optB88-vdW and 0.29 (25%) in RPBE. In rev-vdW-DF2, all of them were too strong. RPBE's error is mostly that of NH₃ and two alkanes, which it binds too weakly or not at all. In rev-vdW-DF2, 7 differences between them of over 0.2 eV (0.61 on average) were 25% off, and 100% had the right sign. So rev-vdW-DF2 missed our pass mark (0.2 eV and 25%, with differences under 50% off and 85% right in sign). Trends between faces are barely tested. No measured case had a halogen, a precursor or a large ligand, or was on Mo or a compound.", "A random 75 early fragments were searched again, about three times as hard and from another seed. In rev-vdW-DF2 that found a state over 0.1 eV lower (3% of a mean formation energy) in 6 of them, by at most 0.8 eV. The larger ones among them had had about 50 to 65 starts on PET-MAD, where later ones have 112."], "first_starts_that_became_something_else_on_PET-MAD": {"cyclo[CH2CH2CH2CHCH]* + H*": 1}, "formation_energy_eV": {"reaction": "5 CH4(g) → cyclo[CH2CH2CH2CH2CH]* + 5.5 H2(g)", "rev-vdW-DF2": 4.17, "r²SCAN+rVV10": 4.5, "optB88-vdW": 4.1, "RPBE": 5.83, "range": "1.73 eV, 37% of their mean size (0.40 eV without RPBE)", "signs": "agree"}, "in_rev-vdW-DF2": {"bonded": "C to 1 Cu", "bonds_to_the_slab_Å": {"C1–Cu(s)": [2.05]}, "own_bonds_Å": {"C1–C3": 1.53, "C3–C6": 1.54, "C6–C9": 1.55, "C1–C12": 1.53, "C9–C12": 1.54}, "bader_charge_e": -0.19, "bader_charges_e": {"C1": -0.17, "C3": 0.03, "C6": 0.03, "C9": 0.03, "C12": 0.03}, "work_function_eV": {"clean": 5.02, "with_it": 4.46}, "d_band_centre_of_the_bonded_atoms_when_clean_eV": -2.44, "largest_move_of_a_slab_atom_Å": 0.21, "wavenumbers_cm-1": "44 45 62 116 142 185 229 400 588 612 747 788 861 872 875 898 975 992 1021 1033 1121 1123 1161 1163 1222 1245 1250 1281 1286 1402 1412 1414 1431 2804 2815 2860 2864 2913 2916 2942 2977 2993", "poses_and_their_eV_above_it_on_the_structures_mesh": [["C to 1 Cu", 0.0], ["C to 1 Cu", 0.05]], "structure_Å": "C1 0.00 0.00 2.23; H2 -0.93 0.57 2.34; C3 -0.06 -1.35 2.95; H4 -0.67 -2.13 2.44; H5 -0.54 -1.18 3.94; C6 1.40 -1.77 3.15; H7 1.73 -2.41 2.31; H8 1.55 -2.36 4.06; C9 2.21 -0.44 3.15; H10 2.80 -0.30 4.07; H11 2.95 -0.44 2.32; C12 1.18 0.68 2.94; H13 0.81 1.03 3.93; H14 1.59 1.56 2.43; Cu(s) 0.29 -0.20 0.21"}, "run_times": ["a search for a fragment's poses with the learned potential PET-MAD (78 atoms): 618 s on 16 vCPUs (Intel Xeon).", "relaxations with a learned potential, and not DFT (78 atoms): 10 s on one shared H100.", "rev-vdW-DF2 relaxation of a slab, 6 runs (64 to 78 atoms): 33 to 651 s each on 16 vCPUs (AMD EPYC, Intel Xeon).", "rev-vdW-DF2 single point on a slab, with a search for lower electronic states, 3 runs (64 to 78 atoms): 22 to 346 s each on 16 vCPUs (AMD EPYC).", "r²SCAN+rVV10 single point on a slab, with a search for lower electronic states, 2 runs (64 to 78 atoms): 210 to 644 s each on 16 vCPUs (AMD EPYC, Intel Xeon).", "optB88-vdW single point on a slab, with a search for lower electronic states, 2 runs (64 to 78 atoms): 73 to 114 s each on 16 vCPUs (AMD EPYC, Intel Xeon).", "RPBE single point on a slab, with a search for lower electronic states, 2 runs (64 to 78 atoms): 50 to 55 s each on 16 vCPUs (AMD EPYC).", "rev-vdW-DF2 force constants of an adsorbate by finite differences in the DFT code, 3 runs (78 atoms): 316 to 1,062 s each on 16 vCPUs (AMD EPYC, Intel Xeon)."]}